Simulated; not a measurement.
{"formula": "KBa2Nb3O10", "space_group": "P4/mmm", "property": "effective masses", "method": {"name": "r²SCAN without spin–orbit coupling or phonons, as the bare bands' conductivity masses, averaged over each edge's carriers at 300 K", "program": "The DFT code and BoltzTraP2 26.3.1", "known_error": "In our tests against HSE06 with spin–orbit coupling, r²SCAN's mean masses were 8% off for the electrons of 12 semiconductors and 13% off for the holes of nine, which were mostly too light."}, "notes": ["A carrier's mass is the harmonic mean over directions.", "The distance to the next band is the least at one k-point, among the states within 0.1 eV of the edge.", "Values are capped at 50 mₑ. A heavier mass is only rough, and the interpolation's noise can make it far too light.", "The remaining notes are on the crystal's structure and ground state.", "The gap in r²SCAN is typically 20 to 30% too narrow, by our tests."], "values": {"electron_mass_mₑ": 0.45, "electron_masses_by_direction_mₑ": {"in the ab plane": 0.3, "along c": "over 50"}, "electron_density_of_states_mass_mₑ": 0.88, "effective_density_of_conduction_states_at_300_K_per_cm3": 2.1e+19, "conduction_bottom_at": "Z", "distance_to_the_next_conduction_band_eV": 0.47, "hole_mass_mₑ": 2.3, "hole_masses_by_direction_mₑ": {"in the ab plane": 1.5, "along c": "over 50"}, "hole_density_of_states_mass_mₑ": 4.2, "effective_density_of_valence_states_at_300_K_per_cm3": 2.2e+20, "valence_top_at": "A", "distance_to_the_next_valence_band_eV": 0.0}, "structure": {"cell": {"a": 3.958, "c": 15.594}, "sites": [["K", "1a", 0, 0, 0], ["Ba", "2g", 0, 0, 0.354], ["Nb", "1d", 0.5, 0.5, 0.5], ["Nb", "2h", 0.5, 0.5, 0.2037], ["O", "2e", 0, 0.5, 0.5], ["O", "2h", 0.5, 0.5, 0.0913], ["O", "2h", 0.5, 0.5, 0.3738], ["O", "4i", 0, 0.5, 0.2297]], "relaxed_in": "r²SCAN", "starting_structure": "a calculated one, made by putting other elements into a structure from the Materials Project or the Crystallography Open Database and relaxing it with the learned potential PET-OMat"}, "ground_state": {"method": "r²SCAN", "program": "dft", "energy_above_hull_meV_per_atom": 26, "magnetic_order": "none"}, "notes_on_the_results": {"notes": ["Electrons, whose edge lies at Z: 0.30 mₑ in the ab plane and over 100000 along c, with a harmonic mean of 0.45. Their density-of-states mass, with all bands and valleys, is 0.88 mₑ. At the edge's own wavevector, the next band lies 0.49 eV higher. Among the states within 0.1 eV of the edge, that vertical distance falls to about 0.47 eV.", "Holes, whose edge lies at A: 1.54 mₑ in the ab plane and over 5500 along c, with a harmonic mean of 2.30. Their density-of-states mass, with all bands and valleys, is 4.22 mₑ. Two bands meet at the edge, to within 5 meV."]}, "run_times": {"this_property": ["r²SCAN single point with band energies, 2 runs (16 atoms, 32 k-points): 8 s (bands at 2 k-points) and 15 s (bands at 40 k-points) on 4 vCPUs (Intel Xeon).", "r²SCAN single point with band energies, 5 runs (16 atoms, 32 k-points): from 7 s (bands at 93 k-points) to 15 s (bands at 320 k-points) on 16 vCPUs (Intel Xeon), summing to 55 s.", "BoltzTraP2, band interpolation and Boltzmann transport (16 atoms, 8 bands, 358 irreducible k-points): 15 s on 4 vCPUs (AMD EPYC).", "Together these used 17 vCPU-minutes."]}}